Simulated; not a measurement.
{"formula": "Ag2CdGeS4", "space_group": "Pmn2_1", "property": "point defect", "of": {"defect": "Al on Ge's site"}, "method": {"name": "r²SCAN supercell at one k-point, searched from several starting structures in PBEsol, corrected for its size, and set against HSE06's band edges", "program": "VASP 6.6.1, with our DFT code for the band edges and the permittivity, and pydefect 0.10.1 for the correction", "known_error": "Twenty-four acceptors' levels were 0.26 eV from measured ones on average, and mostly too deep; formation energies were 0.5 eV off for Schottky and Frenkel pairs, nearly all in halides, and a like calculation of neutral oxygen vacancies was 0.8 eV off."}, "notes": ["Charges from +1 to −1 were calculated, in a supercell of 48 atoms whose images lie 9.7 Å apart. There, at one mean-value k-point, away from Γ, VASP relaxed eight defect structures with PBEsol, and then, with r²SCAN, the best at each charge that the defect held. A relaxation stops, often at its first step in the second functional, once it is predicted to gain under 4 meV more in the first or 8 meV in the second, and that gain is counted. One that runs out of steps may have up to 50 meV left. The size correction (after Kumagai and Oba) uses a static permittivity of 8.6 to 9.6 by axis.", "The remaining notes are on the crystal's structure and ground state.", "r²SCAN puts Cu's and Ag's filled d levels too high, so such a compound's gap is typically 0.6 to 1.1 eV too narrow, and can close."], "caution": "Some of these results are doubtful; see the notes after them.", "structure": {"cell": {"a": 7.79, "b": 7.096, "c": 6.656}, "sites": [["Ag", "4b", 0.242, 0.1725, 0], ["Cd", "2a", 0, 0.3583, 0.4812], ["Ge", "2a", 0, 0.6734, 0.9847], ["S", "2a", 0, 0.3809, 0.8657], ["S", "2a", 0, 0.68, 0.319], ["S", "4b", 0.2317, 0.8308, 0.8778]], "relaxed_in": "r²SCAN", "starting_structure": "a calculated one from the Materials Project"}, "values": {"host_band_gap_eV": 1.76, "stable_charges": [1, -1], "further_charges_may_be_stable": true, "transition_levels": [{"charges": "+1/-1", "above_valence_band_eV": 0.02, "below_conduction_band_eV": 1.74}], "formation_energy_with_fermi_level_at_valence_band_top_eV": {"+1": 1.14, "0": 1.17, "-1": 1.17}, "formation_energy_with_fermi_level_in_mid_gap_eV": 0.29, "growth_for_these_energies": {"favours_the_defect": "most", "chemical_potentials_from_elements_at_0_K_eV": {"Al": -3.41, "Ge": -1.46}, "in_equilibrium_with": ["solid CdS from the Materials Project", "solid AgS₂ (structure by analogy)", "solid AgAlS₂ from the Materials Project", "solid Ag₈GeS₆ from the Materials Project"]}}, "ground_state": {"method": "r²SCAN", "program": "our DFT code", "energy_above_hull_meV_per_atom": 0, "magnetic_order": "none"}, "notes_on_the_results": {"notes": ["Aligned by the mean electrostatic potential, HSE06's valence-band top lies 0.47 eV below r²SCAN's, and its conduction-band bottom 0.22 eV above r²SCAN's, whose gap is 1.07 eV with the supercell's settings. Unless it is said below, a deep level stays put while those edges move, so its depth changes by that edge's shift.", "The level (+1/−1) takes more than one electron at once, but there the charge 0 lies 0.01 eV higher, so near that a negative U isn't shown.", "At a charge of −1, it has 4 S at 2.24 Å, where Ge had 4 S at 2.23 Å. At a charge of +1, it has 4 S at 2.17 to 2.30 Å, where Ge had 4 S at 2.23 Å, and lies 0.4 Å off the site, and 2 S atoms have moved 0.7 to 1.0 Å off their sites.", "These further numbers aren't settled. At a charge of 0 the search for a trapped hole found one that is bound by 0.33 eV, but only 21% of it lies on its leading atom. The distortion that traps the hole costs 0.17 eV, so that its light would peak at 1.25 eV.", "With the Fermi level less than 0.58 eV below the conduction-band bottom its energy is below zero, so it would form until it had pushed the Fermi level back.", "The level (+1/−1) lies inside r²SCAN's own valence band, and would leave the gap if it moved with that edge to HSE06's. The level (+1/−1) lies so near the valence-band top that the charge +1 may not be stable. This Al has no valence electron left to give once the defect's charge is −1, so at +1 the further holes are on the host's atoms, some of which may have formed a new bond. Only the nearest neighbours are listed, so longer bonds may be left out.", "Another form of this crystal is 3 meV per atom lower, so this one may be unstable to a distortion that this supercell can't hold."]}, "run_times": {"this_property": ["Our DFT code, r²SCAN single point (16 atoms, 36 k-points): 12 s on 4 vCPUs (AMD EPYC).", "Our DFT code, HSE06 single point (16 atoms, 54 k-points): 1.9 min on 16 vCPUs (AMD EPYC).", "Our DFT code, r²SCAN single point with band energies (16 atoms, 54 k-points, bands at 4 k-points): 22 s on 4 vCPUs (AMD EPYC).", "Our DFT code, r²SCAN DFPT Γ-point phonons, permittivity and Born charges with their ground state (16 atoms, 72 k-points, 294-point k-mesh for the density and further k-points of its own for the field's response): 6.5 min on 16 vCPUs (Intel Xeon).", "pydefect, finite-size charge corrections, 11 runs: 2 to 3 s each on 4 vCPUs, summing to 24 s.", "Its runs, timed or not, include those on the perfect crystal, and any on an element, but not those behind its hull of competing phases."]}}